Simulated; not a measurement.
{"formula": "Cu2In2SiS6", "space_group": "Cc", "property": "dielectric response", "method": {"name": "r²SCAN perturbation theory, at 0 K", "program": "dft", "known_error": "In our tests against measurements, in r²SCAN, electronic permittivities over 5, in transition metals' compounds, were typically 16% too high (12 crystals), and static ones under 20 in those compounds were 13% off (10, mostly measured at room temperature)."}, "notes": ["In our tests on crystals that have gaps under 1.5 eV and no Pb or Bi, the electronic permittivity was up to 40% off.", "Our six compounds of Cu had electronic permittivities 15 to 38% too high.", "The indices and the reflectance, at normal incidence, hold well below the gap and above the vibrations, and the polarisability is by Clausius and Mossotti's relation. A single permittivity is a mean over directions, and the single index and the reflectance follow from the mean electronic permittivity. The principal indices are listed lowest first, and the birefringence is their spread.", "Tensors have x along a and y in the plane of a and b, and a Born tensor is that of the atom at its site's listed position, with a row for each direction of the field. An element's sites are numbered in the structure's order.", "The listed frequencies are harmonic, at Γ and transverse, with each degenerate set given once. Stability away from Γ wasn't calculated.", "The static permittivity is for a cell that keeps its shape, so it leaves out any part from a piezoelectric strain.", "The remaining notes are on the crystal's structure and ground state.", "r²SCAN puts Cu's and Ag's filled d levels too high, so such a compound's gap is typically 0.6 to 1.1 eV too narrow, and can close."], "caution": "Some of these results are doubtful; see the notes after them.", "structure": {"cell": {"a": 11.919, "b": 6.812, "c": 12.011, "beta": 110.34}, "sites": [["Cu", "4a", 0, 0.1156, 0], ["Cu", "4a", 0.2008, 0.2714, 0.6548], ["In", "4a", 0.0167, 0.3814, 0.3053], ["In", "4a", 0.3416, 0.0711, 0.9984], ["Si", "4a", 0.267, 0.2407, 0.2401], ["S", "4a", 0.0196, 0.2276, 0.4967], ["S", "4a", 0.1906, 0.2607, 0.0536], ["S", "4a", 0.1947, 0.0119, 0.7912], ["S", "4a", 0.2143, 0.5, 0.3048], ["S", "4a", 0.3824, 0.2496, 0.6087], ["S", "4a", 0.4546, 0.242, 0.3069]], "relaxed_in": "r²SCAN", "starting_structure": "a calculated one from the Materials Project"}, "values": {"static_permittivity": 12.0, "electronic_permittivity": 7.32, "ionic_permittivity": 4.69, "refractive_index": 2.71, "principal_refractive_indices": [2.662, 2.712, 2.741], "birefringence": 0.079, "reflectance_below_the_gap": 0.212, "electronic_polarisability_Å3_per_formula_unit": 37.0, "static_permittivity_tensor": [[13.3, 0, -1.3], [0, 10.8, 0], [-1.3, 0, 11.9]], "electronic_permittivity_tensor": [[7.4, 0, -0.07], [0, 7.09, 0], [-0.07, 0, 7.47]], "born_charges_e": [{"site": "Cu1", "mean": 0.86, "tensor": [[0.9, -0.16, -0.09], [-0.05, 0.85, 0.03], [-0.01, -0.14, 0.84]]}, {"site": "Cu2", "mean": 0.89, "tensor": [[0.95, -0.04, 0.01], [-0.06, 0.91, -0.04], [-0.04, -0.18, 0.8]]}, {"site": "In1", "mean": 2.96, "tensor": [[3.17, -0.29, -0.19], [-0.27, 2.61, -0.22], [-0.28, 0.09, 3.1]]}, {"site": "In2", "mean": 2.96, "tensor": [[3.08, -0.07, -0.29], [0.18, 2.59, -0.16], [-0.27, -0.19, 3.21]]}, {"site": "Si", "mean": 2.78, "tensor": [[2.62, -0.61, 0.01], [-0.29, 2.83, 0.02], [0.46, -0.57, 2.87]]}, {"site": "S1", "mean": -1.45, "tensor": [[-1.8, 0.27, 0.55], [0.23, -1.01, 0.15], [0.49, 0.06, -1.52]]}, {"site": "S2", "mean": -1.78, "tensor": [[-1.66, 0.44, 0.29], [0.2, -1.23, -0.15], [0.14, -0.02, -2.45]]}, {"site": "S3", "mean": -1.84, "tensor": [[-1.47, -0.05, -0.01], [-0.01, -2.09, -0.4], [-0.16, -0.6, -1.98]]}, {"site": "S4", "mean": -1.74, "tensor": [[-2.17, 0.49, 0.3], [0.32, -2.01, -0.28], [0.24, -0.25, -1.04]]}, {"site": "S5", "mean": -1.79, "tensor": [[-1.48, -0.11, -0.12], [-0.06, -1.65, -0.34], [-0.14, -0.2, -2.23]]}, {"site": "S6", "mean": -1.85, "tensor": [[-2.15, 0.63, -0.45], [0.5, -1.81, 0.17], [-0.43, -0.07, -1.6]]}], "infrared_active_frequencies_cm-1": [49, 51, 54, 55, 60, 62, 62, 66, 71, 71, 76, 77, 81, 84, 86, 87, 92, 96, 105, 111, 112, 118, 125, 135, 139, 146, 170, 170, 182, 187, 187, 200, 206, 213, 219, 220, 225, 237, 241, 264, 267, 270, 274, 278, 280, 280, 288, 292, 292, 304, 315, 319, 325, 327, 328, 421, 438, 540, 541, 543, 559, 576, 580], "permittivity_that_each_adds": [0.04, 0.43, 0.08, 0.15, 0.03, 0.18, 0.06, 0.09, 0.0, 0.3, 0.02, 0.01, 0.0, 0.02, 0.01, 0.15, 0.02, 0.04, 0.0, 0.28, 0.02, 0.05, 0.05, 0.23, 0.26, 0.28, 0.02, 0.04, 0.02, 0.03, 0.01, 0.3, 0.0, 0.06, 0.03, 0.05, 0.02, 0.02, 0.04, 0.13, 0.01, 0.1, 0.02, 0.0, 0.33, 0.05, 0.0, 0.0, 0.07, 0.01, 0.02, 0.01, 0.02, 0.02, 0.09, 0.01, 0.0, 0.05, 0.1, 0.06, 0.06, 0.07, 0.0], "other_optical_frequencies_cm-1": [], "highest_polar_longitudinal_frequency_cm-1": 587}, "ground_state": {"method": "r²SCAN", "program": "dft", "energy_above_hull_meV_per_atom": 47, "magnetic_order": "none"}, "notes_on_the_results": {"notes": ["The k-mesh may be coarse for the vibrations. It wasn't refined further, since a small error in their forces would change the static permittivity by under 4%.", "The least direct gap is only 0.78 eV in r²SCAN, whose gaps are usually too narrow, so the electronic permittivity and the figures that grow with it may be too large. In our tests r²SCAN's ε∞ was 7% above measurement in GaAs, but 29% in Cu₂O, whose band edge has d states.", "Of the 4.69 that the ions add to the mean permittivity, 0.43 comes from the vibration at 51 cm⁻¹ (kinetic energy 52% In, 26% Cu and 21% S). The polar vibrations' mean frequency, weighted by what each adds and taken over inverse squares, is 94 cm⁻¹.", "The lowest optical vibration's kinetic energy is 43% In, 35% Cu and 22% S, and the highest one's 60% Si and 40% S."]}, "run_times": {"this_property": ["r²SCAN DFPT Γ-point phonons, permittivity and Born charges with their ground state (22 atoms, 98 k-points, further k-points of its own for the field's response): 8.7 min on 16 vCPUs (AMD EPYC)."]}}